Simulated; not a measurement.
{"formula": "C14H9IN4O2", "space_group": "P2_1", "property": "refractive index and optical absorption", "method": {"name": "r²SCAN+rVV10 by independent particles, moved to HSE06's gap, without excitons, local fields, phonons or spin–orbit coupling", "program": "dft", "known_error": "In our tests on three crystals of molecules or rare-gas atoms the refractive index was 6 to 9% too high, partly because their relaxed cells are denser than the measured ones."}, "notes": ["Local fields, which are strong in a molecule or a molecular ion, would lower the index most along its bonds, and can halve the birefringence, though they hardly changed a carbonate's. If p, d or f levels of I form a band edge, spin–orbit coupling mixes them, which can brighten a weak or forbidden transition, though not one that parity forbids, and can shrink the spread between polarisations.", "The onsets rest on HSE06's gap, which is too narrow in such crystals, and leave out excitons, which lower a real edge and so take back much of that error, or reverse it. In our two tests, that gap lay 0.3 and 0.4 eV above the measured edge of absorption.", "Coordinates of k are in the reciprocal axes of the conventional cell."], "caution": "The crystal's structure or ground state is in some doubt; see the notes after the results.", "structure": {"cell": {"a": 5.457, "b": 10.958, "c": 11.005, "beta": 95.35}, "sites": [["C", "2a", -0.0034, 0, 0.0172], ["C", "2a", 0.0283, 0.6758, 0.4817], ["C", "2a", 0.0542, 0.4499, 0.0982], ["C", "2a", 0.0387, 0.304, 0.696], ["C", "2a", 0.0905, 0.7112, 0.3676], ["C", "2a", 0.0801, 0.1628, 0.2498], ["C", "2a", 0.0965, 0.9776, 0.8106], ["C", "2a", 0.1562, 0.2368, 0.4643], ["C", "2a", 0.1935, 0.0809, 0.0438], ["C", "2a", 0.2271, 0.3642, 0.6447], ["C", "2a", 0.2434, 0.1265, 0.1684], ["C", "2a", 0.2804, 0.3324, 0.5278], ["C", "2a", 0.2866, 0.061, 0.8331], ["C", "2a", 0.3308, 0.1144, 0.9475], ["H", "2a", -0.0082, 0.329, 0.7861], ["H", "2a", 0.0636, 0.9373, 0.7206], ["H", "2a", 0.1183, 0.6701, 0.7585], ["H", "2a", 0.12, 0.4779, 0.9112], ["H", "2a", 0.119, 0.5998, 0.5298], ["H", "2a", 0.2099, 0.3891, 0.1161], ["H", "2a", 0.236, 0.6636, 0.3265], ["H", "2a", 0.3293, 0.4377, 0.6919], ["H", "2a", 0.3972, 0.0856, 0.7603], ["O", "2a", 0.3665, 0.9483, 0.4654], ["O", "2a", 0.4058, 0.4362, 0.3627], ["N", "2a", 0.225, 0.1956, 0.351], ["N", "2a", 0.4552, 0.4098, 0.4705], ["N", "2a", 0.4655, 0.1785, 0.3351], ["N", "2a", 0.4758, 0.137, 0.2255], ["I", "2a", 0.4125, 0.7584, 0.0374]], "relaxed_in": "r²SCAN+rVV10", "starting_structure": "a measured one from the Crystallography Open Database"}, "values": {"refractive_index_at_long_wavelengths": 1.89, "electronic_permittivity": 3.59, "refractive_index_at_589_nm": 1.97, "refractive_index_at_589_nm_by_polarisation": {"along b": 1.84, "at 20° from a": 1.93, "at 14° from c": 2.13}, "birefringence_at_long_wavelengths": 0.244, "birefringence_at_589_nm": 0.29, "abbe_number": null, "onset_of_direct_absorption_at_1_per_μm_eV": 2.79, "onset_above_band_gap_eV": 0.15, "onset_of_direct_absorption_at_10_per_μm_eV": 4.11, "direct_absorption_at_589_nm_per_μm": 0, "efficiency_of_an_ideal_solar_cell_0.5_μm_thick_by_direct_absorption_percent": 6.7}, "ground_state": {"method": "r²SCAN+rVV10", "program": "dft", "energy_above_hull_meV_per_atom": 423, "magnetic_order": "none"}, "notes_on_the_results": {"notes": ["Every transition is moved up by 0.79 eV, which makes the least direct gap 2.66 eV, as in HSE06. The band gap in HSE06 is 2.64 eV, and without phonons nothing is absorbed between the two.", "The transition across r²SCAN+rVV10's least direct gap, at the zone-boundary point k = (0.5, 0, −0.5), is weak: its Kane energy 2|p|²/m is 0.04 eV, as a mean over polarisations. The first transition at that point whose mean Kane energy is 1 eV or more lies 2.17 eV higher.", "Some polarisation reaches 1 per μm at 2.68 eV, and at 3.32 eV all of them do, a spread of 0.64 eV. The first polarisation lies at 6° from c and the last nearly perpendicular to the bc plane, 89° apart.", "Up to 10 eV, the mean ε₂, smoothed by 0.1 eV, has peaks of 0.42 at 3.5 eV, 5.9 at 5.5 eV and 2.1 at 8.1 eV.", "The mean index rises by 0.0744 from 656 to 486 nm, for an Abbe number of 13.1, which doesn't count, since the crystal absorbs at or near those wavelengths.", "Sunlight (AM1.5G) offers 4.6 mA/cm² above the band gap of 2.64 eV, of which a film 500 nm thick on a mirror, with no reflection at its front, absorbs 3.1. With only the radiative loss of a perfect absorber with that gap, a film's efficiency would be 6.7%.", "The remaining notes are on the crystal's structure and ground state.", "Its volume ends 6% smaller than in the measured structure from which it began. The calculation leaves out thermal and zero-point expansion.", "In our tests on crystals of molecules, so narrow a gap in r²SCAN+rVV10 was typically 25 to 40% narrower than HSE06's, which may itself be too narrow."]}, "run_times": {"this_property": ["HSE06 single point with band energies (60 atoms, 20 k-points, bands at 6 k-points): 29 s on 32 vCPUs (AMD EPYC).", "r²SCAN+rVV10 single point with independent-particle optics (60 atoms, 36 k-points, 18-point k-mesh for the optics, 267 bands, k·p interpolation between the k-points): 70 s on 16 vCPUs (AMD EPYC).", "r²SCAN+rVV10 single point with independent-particle optics (60 atoms, 36 k-points, 1 k-point for the optics, 80 empty bands): 34 s on 16 vCPUs (AMD EPYC).", "Together these used 43 vCPU-minutes."]}}